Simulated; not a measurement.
{"formula": "C14H13BrN2PdS", "space_group": "P-1", "property": "relaxed structure and formation energy", "method": {"name": "r²SCAN+rVV10", "program": "dft", "known_error": "On molecular and organic crystals with hydrogen in our tests, none with a Hubbard U, it put 14 formation energies 0.1 eV per atom below their measured enthalpies, and made volumes 5% too small, on average. Its competing phases and elements may have used any of our builds. Put on one zero, their energies agreed within 0.13 meV per atom in nine of ten, but about one magnetic run in fifty ended in another state."}, "notes": ["The hull is built from a list of measured and predicted phases of these elements, in the same method. Most of those were relaxed by a learned potential and then loosely by DFT, which in a few left the potential's cell as it was.", "In our tests the cohesive energies of 22 transition metals missed by 0.4 eV per atom on average, and a compound carries its elements' errors in proportion.", "The formation energy leaves out zero-point energy, which matters with so much hydrogen.", "The cohesive energy is relative to free atoms, and not to free molecules.", "An organic compound can lie far above the hull and still keep, since its bonds change only over high barriers.", "The groups are judged by their atoms' distances, and leave out bonds to metals.", "A label such as N1 counts that element's sites, in the structure's order.", "Our list of phases has no other structure of this formula, so none was compared."], "caution": "Some of these results are doubtful; see the notes after them.", "structure": {"cell": {"a": 7.158, "b": 8.888, "c": 11.253, "alpha": 106.02, "beta": 93.71, "gamma": 98.32}, "sites": [["N", "2i", 0.2197, 0.0805, 0.0251], ["N", "2i", 0.2613, 0.9414, 0.9885], ["H", "2i", 0.0407, 0.169, 0.564], ["H", "2i", 0.0981, 0.3718, 0.5719], ["H", "2i", 0.1081, 0.4338, 0.378], ["H", "2i", 0.0658, 0.4769, 0.8729], ["H", "2i", 0.1427, 0.3555, 0.1529], ["H", "2i", 0.2227, 0.9803, 0.3993], ["H", "2i", 0.2153, 0.3864, 0.9566], ["H", "2i", 0.2799, 0.2616, 0.5912], ["H", "2i", 0.2399, 0.0817, 0.8061], ["H", "2i", 0.2461, 0.3757, 0.7994], ["H", "2i", 0.2953, 0.9608, 0.5873], ["H", "2i", 0.3759, 0.6912, 0.5226], ["H", "2i", 0.419, 0.5459, 0.6797], ["Pd", "2i", 0.2895, 0.8174, 0.1087], ["C", "2i", 0.1428, 0.2566, 0.5394], ["C", "2i", 0.1375, 0.3163, 0.3329], ["C", "2i", 0.1593, 0.211, 0.4028], ["C", "2i", 0.1547, 0.2728, 0.2068], ["C", "2i", 0.2012, 0.0602, 0.344], ["C", "2i", 0.1953, 0.122, 0.1492], ["C", "2i", 0.2192, 0.0126, 0.2185], ["C", "2i", 0.2073, 0.4489, 0.8859], ["C", "2i", 0.2777, 0.9646, 0.7767], ["C", "2i", 0.2937, 0.8802, 0.8639], ["C", "2i", 0.3061, 0.8951, 0.6548], ["C", "2i", 0.3438, 0.7283, 0.8281], ["C", "2i", 0.3524, 0.7432, 0.6185], ["C", "2i", 0.3741, 0.6609, 0.7054], ["S", "2i", 0.3847, 0.6275, 0.9415], ["Br", "2i", 0.3336, 0.6865, 0.27]], "relaxed_in": "r²SCAN+rVV10", "before_relaxation": {"source": "a measured one from the Crystallography Open Database", "space_group": "P-1", "cell": {"a": 7.421, "b": 8.975, "c": 11.242, "alpha": 106.21, "beta": 93.89, "gamma": 97.04}, "sites": [["N", "2i", 0.2215, 0.0786, 0.0194], ["N", "2i", 0.2644, 0.9415, 0.985], ["H", "2i", 0.0291, 0.1898, 0.5493], ["H", "2i", 0.1001, 0.3647, 0.5578], ["H", "2i", 0.1007, 0.4123, 0.3621], ["H", "2i", 0.103, 0.4901, 0.8676], ["H", "2i", 0.138, 0.3388, 0.1528], ["H", "2i", 0.2016, 0.9933, 0.3866], ["H", "2i", 0.21, 0.4055, 0.948], ["H", "2i", 0.2386, 0.2533, 0.5783], ["H", "2i", 0.2511, 0.0599, 0.7944], ["H", "2i", 0.2533, 0.3914, 0.8111], ["H", "2i", 0.312, 0.9462, 0.594], ["H", "2i", 0.3925, 0.6989, 0.5374], ["H", "2i", 0.4281, 0.5665, 0.6834], ["Pd", "2i", 0.288, 0.8205, 0.1071], ["C", "2i", 0.1268, 0.2591, 0.5326], ["C", "2i", 0.1285, 0.3128, 0.3246], ["C", "2i", 0.147, 0.2113, 0.3947], ["C", "2i", 0.1506, 0.2694, 0.1996], ["C", "2i", 0.1893, 0.0619, 0.3389], ["C", "2i", 0.1924, 0.12, 0.1441], ["C", "2i", 0.2132, 0.0145, 0.2138], ["C", "2i", 0.219, 0.4595, 0.8856], ["C", "2i", 0.2856, 0.9605, 0.7726], ["C", "2i", 0.3011, 0.8799, 0.8603], ["C", "2i", 0.3216, 0.892, 0.6531], ["C", "2i", 0.3543, 0.7314, 0.8274], ["C", "2i", 0.3716, 0.7446, 0.6194], ["C", "2i", 0.3908, 0.6649, 0.7059], ["S", "2i", 0.3887, 0.6313, 0.9417], ["Br", "2i", 0.3205, 0.6896, 0.2662]]}}, "values": {"formation_energy_eV_per_atom": 0.008, "energy_above_hull_meV_per_atom": 255, "cohesive_energy_eV_per_atom": 4.9, "band_gap_eV": 1.6, "gap_is_direct": false, "least_direct_gap_eV": 1.62, "density_g_per_cm3": 2.1, "volume_Å3_per_atom": 10.57, "magnetic_order": "none", "covalent_groups_of_non_metals_per_formula_unit": {"C14H13N2S": 1}, "dimensions_of_bonding": 0, "is_polar": false, "nearest_neighbours_Å": {"H–C": 1.08, "N–N": 1.28, "N–C": 1.37, "C–C": 1.38, "C–S": 1.78, "N–Pd": 1.98, "Pd–Br": 2.44}, "neighbours": {"N1": "1 N at 1.28 Å and 1 C at 1.37 Å (N–N–C 112°)", "N2": "1 N at 1.28 Å, 1 C at 1.40 Å (N–N–C 119°) and 1 Pd at 1.98 Å", "H1, H2, H3, H4, H5, H6, H7, H8, H9, H10, H11, H12 and H13": "1 C at 1.08 to 1.10 Å", "Pd": "1 N at 1.98 Å, 1 C at 1.99 Å (N–Pd–C 80°), 1 S at 2.37 Å and 1 Br at 2.44 Å [PdNCSBr square, angles 80 to 98°]", "C1": "3 H (2 at 1.09 and 1 at 1.10 Å) and 1 C at 1.49 Å", "C2, C4, C5, C9, C11, C13 and C14": "1 H at 1.08 Å and 2 C at 1.38 to 1.41 Å (C–C–C 119 to 122°)", "C3": "3 C (1 at 1.40, 1 at 1.41 and 1 at 1.49 Å)", "C6 and C10": "1 N at 1.37 to 1.40 Å and 2 C at 1.40 to 1.43 Å", "C7": "2 C at 1.38 and 1.43 Å (118° apart) and 1 Pd at 1.99 Å", "C8": "3 H at 1.09 Å and 1 S at 1.81 Å", "C12": "2 C at 1.39 and 1.40 Å (120° apart) and 1 S at 1.78 Å", "S": "2 C at 1.78 and 1.81 Å (102° apart) and 1 Pd at 2.37 Å", "Br": "1 Pd at 2.44 Å"}, "lowest_mixture_of_other_formulas": [{"formula": "C", "share_of_atoms": 0.391}, {"formula": "CH4", "space_group": "I-43m", "share_of_atoms": 0.234, "formation_energy_eV_per_atom": -0.258, "structure_is_from": "the Materials Project"}, {"formula": "NH4Br", "space_group": "P-43m", "share_of_atoms": 0.188, "formation_energy_eV_per_atom": -0.6, "structure_is_from": "the Materials Project"}, {"formula": "NH3", "space_group": "P2_13", "share_of_atoms": 0.125, "formation_energy_eV_per_atom": -0.365, "structure_is_from": "the Materials Project"}, {"formula": "PdS", "space_group": "P4_2/m", "share_of_atoms": 0.062, "formation_energy_eV_per_atom": -0.469, "structure_is_from": "the Materials Project"}], "energy_above_that_mixture_meV_per_atom": 255}, "measured": ["Measured at 298 K: a = 7.421 Å, b = 8.975 Å, c = 11.242 Å, α = 106.21°, β = 93.89° and γ = 97.04° (Singh et al., Crystal Growth & Design, 2011; COD 4500234). The relaxed volume is 4.6% smaller. In the measured cell, the relaxed fractional coordinates put every atom but H within 0.15 Å of its measured place, and every H within 0.33 Å. A measured place of H is often rough, above all where it was found with X-rays, which hardly see H and put it too near the atom that it is bonded to."], "notes_on_the_results": {"notes": ["DFT reaches this structure both by itself and after a learned potential has taken the relaxation's first steps. No distortion of lower symmetry was looked for, except any that an order of spins or orbitals brings, so the crystal may be unstable against one.", "The strongest bonds, judged by their lengths, form separate PdC₁₄N₂H₁₃SBr groups, and the shortest contact between those is H–H at 2.20 Å. Between atoms other than H it is N–N at 3.21 Å.", "The formation energy is relative to N₂ molecules, H₂ molecules, fcc Pd (ferromagnetic in r²SCAN+rVV10, unlike the real metal; the moments lower that metal by about 10 meV per Pd atom), graphite, orthorhombic S₈ and solid Br₂.", "No moments survive from a start with parallel spins.", "The band gap is indirect, from the zone-boundary point k = (0, 0, 0.5) to Γ. At their nearest, the two edges' k-points lie 0.29 Å⁻¹ apart. The least direct gap lies at a point near k = (0.04, 0, −0.23). Here k is in the reciprocal axes of the conventional cell.", "In our tests on crystals of molecules, so narrow a gap in r²SCAN+rVV10 was typically 25 to 40% narrower than HSE06's."]}, "run_times": {"relaxation_and_ground_state": ["The learned potential PET-MAD, first guess at the structure, which DFT may not use (64 atoms): 61 s on 4 vCPUs (AMD EPYC).", "r²SCAN+rVV10 single point, 2 runs (64 atoms, 18 k-points, spin-polarised): 19 to 25 s each on 16 vCPUs.", "r²SCAN+rVV10 relaxation, 5 runs (64 atoms): from 8 s (18 k-points, 2 steps) to 59 s (72 k-points, 2 steps) on 16 vCPUs, summing to 2.4 min.", "r²SCAN+rVV10 single point with band energies, 3 runs (64 atoms, 18 k-points): from 10 s (bands at 15 k-points) to 62 s (bands at 81 k-points) on 16 vCPUs, summing to 85 s.", "Together these used 77 vCPU-minutes."]}}